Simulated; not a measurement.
{"step": "MoO2Cl2* → MoO2Cl* + Cl*", "covered_by": "NH*, 12 in the cell, or 10.7 a nm²", "face": "Mo(110)", "about": "Part of a network of reactions for the thermal atomic layer deposition of Mo on itself. The slab was cut from the crystal at rev-vdW-DF2's lattice (a = 3.149 Å), and is 6.7 Å thick, with its lowest 50% of atoms held. In rev-vdW-DF2's tests of this slab with Cl, CO and an adatom, a finer k-mesh than the energies' moved an energy of adsorption by up to 0.03 eV (1.5%), a wider cell (where the site was the same) by 0.02 eV (0.8%), and more held layers by 0.02 eV (0.9%), where the percentages are of those energies' mean size. ", "method": "Plane-wave PAW DFT in our DFT code. rev-vdW-DF2 made the structures and vibrations, from starts that learned potentials proposed, and r²SCAN+rVV10, optB88-vdW and RPBE are single points on those structures. optB88-vdW is close kin to rev-vdW-DF2, so their agreement shows little. RPBE has no dispersion, so it binds large fragments too weakly, to the slab and to each other. A star marks what is adsorbed. Energies are electronic, with no zero-point energy unless they say so. PET-MAD ran with D3 dispersion. The slab is Mo64, with its lowest 32 atoms held, in a cell of 1.12 nm² by 25 Å, with a dipole correction. Its k-mesh is 2×2 shifted for structures and 3×3 for energies, which are extrapolated from a Gaussian smearing of 0.2 eV. Each energy had a search for lower electronic states. rev-vdW-DF2's also tested for a magnet, and the other methods have spin only where it found one. In a bond or a structure the slab's atoms are marked (s) and the layer's (l), and z is from the slab's highest atom under the layer alone. Atoms count as bonded within 1.22 times the sum of their covalent radii plus 0.1 Å, and hollows of different stacking aren't told apart. Wavenumbers are with the slab held still, so by the reduced mass the stretch of a bond to one of its atoms is too low, by up to about half where that atom is much the lighter. The layer is held still too, so the stretch of a heavy atom's bond to one of its light atoms can be several times too low. The layer's copies are spectators, and whatever the equation names is added to them. Every structure has that same count, which stay whole on the slab but are arranged anew, and its energy is taken against the layer alone, as its own search arranged it, which needn't be the lowest way. What is added can squeeze the spectators into the rest of a small cell, which can cost more than on a wide face at this coverage. Only a metal atom that is added, bare or in a complex, may bond to spectators, and not if one of its ligands is their like. Any other bond to one counts as another species, and so as another step. Whether such a layer would form, or last at a process's temperature, isn't tested here. Each reactant and product is at its lowest found, in a cell of its own with the whole layer. But MoO2Cl2* was sought by landing the free molecule, so a lower form may lie behind a barrier. A path may pass through such a form, and the values still count from the given one.", "the_layer_alone_in_rev-vdW-DF2": {"copies_by_their_bonds": {"N to 3 Mo": 8, "N to 4 Mo": 4}}, "search": "The learned potential PET-MAD began 18 scans and 40 guesses with the bonds half made, tried tops in 64 further arrangements of the spectators, and refined the lowest. DFT tried 3 of its lowest paths, and a lower one may exist. Moves between sites, of the spectators too, are taken to be faster than the step.", "known_errors": ["Against 15 barriers of small molecules on Ru, Rh, Ir and NiAl, derived from measurements (three are those of functionals that match molecular beams, one of them RPBE), the mean absolute error was 0.41 eV (46% of the mean size) in rev-vdW-DF2, 0.50 (55%) in r²SCAN+rVV10, 0.35 (39%) in optB88-vdW and 0.16 (18%) in RPBE. On average rev-vdW-DF2 put the 7 from the gas 0.56 eV (77%) too low, the 5 splittings on the surface 0.29 eV (31%) too low and the 3 recombinations 0.28 eV (22%) too high. In rev-vdW-DF2, 29 differences between them of over 0.2 eV (0.87 on average) were 58% off, and 86% had the right sign. So rev-vdW-DF2 missed our pass mark (0.2 eV and 25%, with differences under 50% off and 85% right in sign). RPBE met it. Trends between faces are barely tested. No measured case had a halogen, a precursor or a large ligand, or was on Mo or a silicide.", "In all 26 whole reactions that were checked against tabulated enthalpies (of metal halides, carbonyls and RuO₄), all four methods put the way from the gaseous precursor to the film too far uphill, by a mean 1.6 to 1.9 eV a molecule (47% to 57% of the mean size). Their spread doesn't show this error, and how it's shared among the steps is unknown.", "That check is of clean faces. Among spectators only two values were checked, water's binding among O on Ru and CO's barrier to burning among O on Rh (with 0.44 of a layer, against the measured 0.5), and the mean absolute error was 0.18 eV (20% of the mean size) in rev-vdW-DF2, 0.33 (37%) in r²SCAN+rVV10, 0.18 (21%) in optB88-vdW and 0.27 (30%) in RPBE. These are too few for a pass.", "A lower arrangement may exist. A fragment that is no step's reactant has seldom had such a start.", "Of 161 random states and tops on covered faces, a search twice as long from another seed found one lower by over 0.1 eV for 29 (18%), by 1.12 eV at most, and only a higher one for 25. It found one for 1 of the 2 that had none.", "In 14 random cases with no spin in the narrower cells, VASP's r²SCAN+rVV10 gave the saddles' heights over their two ends within 0.008 eV of this program's on average (1.0% of their mean size), and 0.04 eV at worst."], "outcome": "On the lowest proposed path DFT couldn't converge this step's saddle, so the barrier is only an estimate, which may be too high or too low. The top is no stationary point: DFT relaxed it with its reacting coordinates held where PET-MAD's path was highest, and with springs on any other bond within the adsorbate that was about to part. ", "top_above_the_free_molecule_eV": {"clean": {"rev-vdW-DF2": -4.68, "r²SCAN+rVV10": -5.19, "optB88-vdW": -4.69, "RPBE": -2.68}}, "entrance": "PET-MAD pressed the molecule through the layer onto the slab and lifted it off in several ways, and DFT relaxed only the highest point of the lowest one or two, with the height of its centre held and springs that keep its bonds from stretching far, which can raise it. A point whose layer then moved by over 0.8 Å is passed over, so the easiest way in may be lower. It lay 2.8 Å from the slab, and at -0.85 eV against the free molecule in rev-vdW-DF2. So no clear barrier over the gas was seen, but the potential may hide one further in. In rev-vdW-DF2 it takes 0.6 eV/Å to hold it there, so it's on a steep slope, and the top lies elsewhere. The layer moved by up to 0.5 Å in that relaxation, so a point further in may lie higher.", "in_rev-vdW-DF2": {"apart": {"MoO2Cl2*": "Mo to 4 Mo; O to 3 Mo (×2)"}, "at_the_top": {"bonds_to_the_slab_Å": {"Mo1–Mo(s)": [2.66, 2.8, 2.99], "Cl2–Mo(s)": [2.6, 2.61, 2.81, 2.85], "O5–Mo(s)": [2.11, 2.11, 2.22]}, "own_bonds_Å": {"Mo1–Cl2": 2.94, "Mo1–Cl3": 2.4, "Mo1–O4": 1.7, "Mo1–O5": 2.03}, "bader_charge_e": -1.62, "bader_charges_e": {"Mo1": 1.5, "Cl2": -0.59, "Cl3": -0.61, "O4": -0.83, "O5": -1.08}, "work_function_eV": {"the_layer_alone": 2.9, "with_it": 4.07}, "wavenumbers_cm-1": "113i 62 90 96 121 145 157 181 202 219 309 405 426 509 908", "to_the_nearest_spectators_Å": ["Cl3–H(l) 2.40", "Cl3–H(l) 2.56", "O4–H(l) 2.63"]}}, "doubts": ["Some of these results are doubtful; see the notes after them."], "notes_on_the_results": {"doubts": ["On PET-MAD 51 of 64 starts of MoO2Cl2* on the clean face broke up, so it may split as it lands. Its state is only the lowest that stayed whole.", "Another path has a saddle in rev-vdW-DF2, at +0.77 eV from this top."]}, "run_times": ["a search for a fragment's layers with the learned potential PET-MAD (100 atoms): 1,037 s on 16 vCPUs (AMD EPYC).", "anneals by molecular dynamics, and relaxations with a learned potential, and not DFT (88 atoms): 86 s on one shared H100.", "relaxations with a learned potential, and not DFT (88 atoms): 1 s on one shared H100.", "rev-vdW-DF2 relaxation of a slab in our DFT code, 5 runs (88 atoms): 40 to 51 s each on 16 vCPUs (AMD EPYC).", "rev-vdW-DF2 single point on a slab in our DFT code, with a search for lower electronic states, 4 runs (88 to 93 atoms): 22 to 508 s each on 16 vCPUs (AMD EPYC).", "a search for a fragment's poses with the learned potential PET-MAD (69 atoms): 303 s on 16 vCPUs (AMD EPYC).", "a search for a step's saddles with the learned potential PET-MAD, 3 runs (69 to 93 atoms): 402 to 1,715 s each on 16 vCPUs (AMD EPYC).", "a search for a fragment's poses among spectators with the learned potential PET-MAD (93 atoms): 759 s on 16 vCPUs (AMD EPYC).", "rev-vdW-DF2 search for a saddle and its ends in our DFT code, with the learned potential PET-MAD choosing the steps (93 atoms): 4,013 s on 16 vCPUs (AMD EPYC).", "r²SCAN+rVV10 single point on a slab in our DFT code, with a search for lower electronic states, 2 runs (88 to 93 atoms): 134 to 268 s each on 16 vCPUs (AMD EPYC).", "optB88-vdW single point on a slab in our DFT code, with a search for lower electronic states, 2 runs (88 to 93 atoms): 40 to 81 s each on 16 vCPUs (AMD EPYC).", "RPBE single point on a slab in our DFT code, with a search for lower electronic states, 2 runs (88 to 93 atoms): 44 to 81 s each on 16 vCPUs (AMD EPYC).", "rev-vdW-DF2 force constants of an adsorbate by finite differences in our DFT code (93 atoms): 662 s on 16 vCPUs (AMD EPYC)."]}